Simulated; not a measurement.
{"formula": "LaRhSbO", "space_group": "P4/nmm", "property": "plasma frequency and Fermi velocity", "method": {"name": "r²SCAN", "program": "The DFT code and BoltzTraP2 26.3.1", "known_error": "In our tests on 28 metals, its plasma frequencies missed the measured ones by 13% in the median and were mostly too high, most of all in the magnets Fe and FeSn, at 1.7 and 2.6 times the measured."}, "notes": ["BoltzTraP2 interpolated the bands from 312 irreducible k-points. The sums over the Fermi surface are at 300 K, without spin–orbit coupling. The plasma frequency is Drude's, unscreened. All electrons are taken to have one mean free path λ, which isn't calculated. Correlations that make electrons heavier are left out."], "values": {"plasma_frequency_eV": 3.0, "rms_fermi_velocity_1e5_m_per_s": 3.74, "resistivity_times_mean_free_path_1e-16_ohm_m2": 23.0, "lowest_plasma_frequency_eV": 0.39, "highest_plasma_frequency_eV": 3.67, "resistivity_times_mean_free_path_along_best_axis_1e-16_ohm_m2": 15.4, "resistivity_times_mean_free_path_along_worst_axis_1e-16_ohm_m2": null}, "structure": {"origin_choice": 2, "cell": {"a": 4.227, "c": 9.031}, "sites": [["La", "2c", 0.25, 0.25, 0.3726], ["Rh", "2a", 0.75, 0.25, 0], ["Sb", "2c", 0.25, 0.25, 0.835], ["O", "2b", 0.75, 0.25, 0.5]], "relaxed_in": "r²SCAN", "starting_structure": "a calculated one from the Alexandria database"}, "ground_state": {"method": "r²SCAN", "program": "dft", "energy_above_hull_meV_per_atom": 0, "magnetic_order": "none"}, "notes_on_the_results": {"notes": ["The plasma frequency is 3.67 eV in the ab plane and 0.39 along c, with a root mean square of 3.00. On their own k-mesh, these sums have 0.50 states per eV and atom at the Fermi level.", "The resistivity times λ is 15.4 × 10⁻¹⁶ Ω m² in the ab plane and 1000 along c, with a harmonic mean of 23.0. A product of over 999 isn't given as a value, since it is only rough, and the k-mesh's noise can make it far too low."]}, "run_times": {"this_property": ["r²SCAN single point with band energies, 2 runs (8 atoms, 294 k-points): 21 s (bands at 60 k-points) and 23 s (bands at 126 k-points) on 4 vCPUs (AMD EPYC).", "r²SCAN single point with band energies, 3 runs (8 atoms, 294 k-points): from 8 s (bands at 312 k-points) to 13 s (bands at 320 k-points) on 16 vCPUs (AMD EPYC), summing to 32 s.", "BoltzTraP2, band interpolation and Boltzmann transport, 3 runs (8 atoms, 4 bands): from 4 s (60 irreducible k-points) to 4 s (312 irreducible k-points) on 4 vCPUs (AMD EPYC), summing to 12 s.", "Together these used 12 vCPU-minutes."]}}